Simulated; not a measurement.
{"formula": "InSn2Br5", "space_group": "I4/mcm", "property": "refractive index and optical absorption", "method": {"name": "r²SCAN+rVV10 by independent particles, moved to HSE06's gap, without excitons, local fields, phonons or spin–orbit coupling", "program": "dft", "known_error": "In our tests on 54 crystals with direct gaps over 1.2 eV, it missed the refractive index measured below the gap by 3% on average, while Abbe numbers were about a quarter too high, and absorption near the edge was often only half the measured."}, "notes": ["The onsets share the error of HSE06's gap. In our tests on 31 oxides and halides of Zn, Cd, Ga, In, Ge, Sn or Sb, HSE06's gap was nearly always narrower than the measured one, by 0.55 eV on average.", "The remaining notes are on the crystal's structure and ground state.", "The gap of a halide in r²SCAN+rVV10 is typically 25 to 35% too narrow, by our tests."], "values": {"refractive_index_at_long_wavelengths": 2.45, "electronic_permittivity": 6.03, "refractive_index_at_589_nm": 2.65, "refractive_index_at_589_nm_by_polarisation": {"across c": 2.69, "along c": 2.56}, "birefringence_at_long_wavelengths": 0.084, "birefringence_at_589_nm": 0.137, "abbe_number": 9.0, "onset_of_direct_absorption_at_1_per_μm_eV": 3.08, "onset_above_band_gap_eV": 0.27, "onset_of_direct_absorption_at_10_per_μm_eV": 3.19, "direct_absorption_at_589_nm_per_μm": 0, "efficiency_of_an_ideal_solar_cell_0.5_μm_thick_by_direct_absorption_percent": 3.4}, "structure": {"cell": {"a": 8.277, "c": 14.22}, "sites": [["In", "4a", 0, 0, 0.25], ["Sn", "8h", 0.1742, 0.6742, 0], ["Br", "4c", 0, 0, 0], ["Br", "16l", 0.1605, 0.6605, 0.3602]], "relaxed_in": "r²SCAN+rVV10", "starting_structure": "a calculated one from the Materials Project"}, "ground_state": {"method": "r²SCAN+rVV10", "program": "dft", "energy_above_hull_meV_per_atom": 0, "magnetic_order": "none"}, "notes_on_the_results": {"notes": ["Every transition is moved up by 0.47 eV, which makes the least direct gap 2.89 eV, as in HSE06. The band gap in HSE06 is 2.80 eV, and without phonons nothing is absorbed between the two.", "The transition across r²SCAN+rVV10's least direct gap, at Γ, is forbidden or nearly so: its Kane energy 2|p|²/m is under 0.01 eV. The first transition at that point whose mean Kane energy is 1 eV or more lies 0.44 eV higher.", "Some polarisation reaches 1 per μm at 3.07 eV, and at 3.17 eV all of them do, a spread of 0.10 eV. By axis, it is first reached at 3.07 eV across c and 3.17 eV along c.", "Up to 10 eV, the mean ε₂, smoothed, has a peak of 12 at 5.3 eV.", "Sunlight (AM1.5G) offers 3.1 mA/cm² above the band gap of 2.80 eV, of which a film 500 nm thick on a mirror, with no reflection at its front, absorbs 1.5 by direct transitions. With only the radiative loss of a perfect absorber with that gap, a film's efficiency would be 3.4%."]}, "run_times": {"this_property": ["HSE06 single point with band energies (16 atoms, 3×3×3 k-mesh, bands at 5 k-points): 29 s on 16 vCPUs (AMD EPYC).", "r²SCAN+rVV10 single point with independent-particle optics, 2 runs (16 atoms, 32 k-points): 38 s (1 k-point for the optics, 31 empty bands) and 5.4 min (86 empty bands) on 4 vCPUs (AMD EPYC).", "Together these used 32 vCPU-minutes."]}}